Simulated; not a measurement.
{"property": "XPS core-level shifts at a defect", "host": "rhombohedral LaAlO₃", "formula": "LaAlO3", "space_group": "R-3c", "defect": "N on a site of O next to an interstitial H", "symbol": "N_O–H_i(0)", "charge": 0, "series": ["Core-level shifts of N in rhombohedral LaAlO₃", "Core-level shifts of the host's atoms around a guest on a site of O next to an interstitial H in rhombohedral LaAlO₃"], "method": "Every value is calculated by DFT, and not measured, in the plane-wave PAW program VASP 6.6.1. The cell has 160 sites, on a lattice from r²SCAN in our DFT code, with one mean-value k-point, a cutoff of 410 eV and the PAW files Al_GW, H, La, N and O. The start is the lowest state of this charge in an earlier search of many sites, shapes and spins, in r²SCAN and HSE06. Its relaxation is in the meta-GGA r²SCAN, as a closed shell. That state's bonds, charges and core levels are used to choose at most three atoms, within 5.5 Å of the defect. On that structure, r²SCAN, the screened hybrid HSE06 and the GGA PBEsol give each one's binding energy as the difference of two total energies (ΔSCF), without and with a whole core hole. Its electron leaves the cell, the valence electrons relax, and the atoms and the other core electrons are held. The hole has no spin, and there is no spin–orbit coupling. Such an energy holds a constant of the PAW file, so only its shift is given, from a reference in the same supercell. Our own code aligns each cell with the perfect one by its far atoms' core levels, and takes out the potential of a charged defect's images, as Kumagai and Oba's point charges (Phys. Rev. B 89, 195205) in the crystal's calculated static permittivity. Bader charges are from critic2, with the smooth valence density summed in the whole density's basins, so they can differ from all-electron ones. The warm-ups start from neutral atoms' density, which in a charged cell draws a harmless warning from VASP's mixer (BRMIX).", "definitions": "A positive shift is to a higher binding energy. It's that between two peaks of one sample, with one Fermi level, in the limit of few defects. A defect that moves the Fermi level also moves all the peaks together, which isn't counted. A charged defect's own potential is counted, with no screening by free carriers or by a nearby defect of the other sign. The initial-state part is from the Kohn–Sham core level in the ground state, and the screening part is the rest, which is negative where the electrons screen the hole better than at the reference. The final state is the one that an SCF with a closed shell reached, and there are no satellites, widths or intensities. Few atoms lie beside a dilute defect, so a shift doesn't show that its peak could be seen. A small v is a vacancy.", "lab_check": "This method missed its lab check, whose mark was a mean miss of 25%. On 36 shifts of a host's atom with one or two known bonds changed, r²SCAN's mean miss was 0.63 eV, or 56% of the measured shifts' mean size (59% in HSE06 and 52% in PBEsol). Of the 34 that were measured at 0.3 eV or more, it gave 33 the right sign and 1 almost no shift, but it gave the smaller shift of Si–H in silicon the wrong sign. All are lines of O, C, Si, Ge or As, so no metal's line was checked, and none was measured at a lone defect in a bulk crystal. They are of the same bond at a surface, at an interface or in a film, where its strain, screening and charge differ. Our shift was too large in 13 of the 14 where our defect was charged (mostly O–H), and too small in 15 of the 22 where it was neutral. On 6 shifts between two forms of a guest, mostly in heavily doped or implanted samples, r²SCAN's mean miss was 2.55 eV (89%), with every sign right. Most of that miss is from two shifts in SiO₂ between forms of opposite charge, which it made about 2.5 times too large.", "known_error": "In our tests in r²SCAN, a cell about twice as large moved 35 shifts at 16 charged defects by a mean 0.02 eV (1.5% of their mean size) and at most 0.08, and 12 shifts at 6 neutral ones by a mean 0.04 eV (6%) and at most 0.15, at a deep defect in silicon. A cutoff of 600 eV with harder PAW files for the light elements moved 20 shifts by a mean 0.01 eV (0.7%). Like atoms' core levels in the perfect cells differ by up to 0.04 eV, and mostly by under 0.01, so a shift of under 0.1 eV means little. Searching 61 defects again, with three times the random moves, found a lower state at 7 of their 183 stable charges (4%).", "notes": ["H has no core level.", "In our tests on a few gas molecules, the frozen core of this PAW file for Al put two Al 2p shifts a mean 0.15 eV (12%) off all-electron ΔSCF's in PySCF."], "lines": [{"line": "N 1s", "atom": "N1", "which": "the defect's own N", "neighbours_in_r²SCAN": "1 H at 1.01 Å, 2 Al at 1.96 Å and 4 La at 2.49 to 3.00 Å", "Bader_charge_in_r²SCAN_e": -1.78, "against": "the line of N_O(-1) in the same crystal", "shift_eV": {"r²SCAN": 1.86, "HSE06": 1.85, "PBEsol": 1.67}, "agreement_between_methods": "The three methods agree on the sign. They span 0.19 eV, or 11% of their mean size.", "parts_in_r²SCAN_eV": {"initial_state": 1.27, "screening": 0.59}, "alignment_and_images_included_in_r²SCAN_eV": 0.13, "reference_sites_in_r²SCAN": [{"neighbours": "2 Al at 1.90 Å and 4 La at 2.46 to 2.76 Å", "Bader_charge_e": -2.02}]}, {"line": "Al 2p", "atom": "Al3", "which": "the Al whose bonds the defect changes most, or one of several such, which is on or near a site of its own, 2.0 Å from the nearest part of the defect", "neighbours_in_r²SCAN": "5 O at 1.88 to 1.93 Å and 1 N at 1.96 Å", "Bader_charge_in_r²SCAN_e": 2.51, "against": "the line of Al in the perfect crystal", "shift_eV": {"r²SCAN": -0.2, "HSE06": -0.2, "PBEsol": -0.19}, "agreement_between_methods": "The three methods agree on the sign. They span 0.01 eV, or 5% of their mean size.", "parts_in_r²SCAN_eV": {"initial_state": -0.12, "screening": -0.08}, "alignment_and_images_included_in_r²SCAN_eV": 0.01, "reference_sites_in_r²SCAN": [{"neighbours": "6 O at 1.90 Å", "Bader_charge_e": 2.52}]}, {"line": "O 1s", "atom": "O18", "which": "of the O at and around the defect, the one with the largest initial-state shift, which is on or near a site of its own, 4.7 Å from the nearest part of the defect", "neighbours_in_r²SCAN": "2 Al at 1.91 Å and 4 La at 2.44 to 2.82 Å", "Bader_charge_in_r²SCAN_e": -1.55, "against": "the line of O in the perfect crystal", "shift_eV": {"r²SCAN": 0.08, "HSE06": 0.09, "PBEsol": 0.08}, "agreement_between_methods": "The three methods agree that it's within 0.1 eV of zero. They span 0.01 eV.", "parts_in_r²SCAN_eV": {"initial_state": 0.09, "screening": -0.01}, "alignment_and_images_included_in_r²SCAN_eV": 0.01, "reference_sites_in_r²SCAN": [{"neighbours": "2 Al at 1.90 Å and 4 La at 2.52 to 2.85 Å", "Bader_charge_e": -1.55}]}], "structure_in_r²SCAN": {"shape": "One N lies on a 6-fold site of O, with 1 H at 1.01 Å, 2 Al at 1.96 Å and 2 La at 2.49 to 2.60 Å. One H lies between the sites, with 1 N at 1.01 Å, 2 O at 2.05 to 2.07 Å, 2 Al at 2.11 to 2.12 Å and 2 La at 2.29 to 2.32 Å. Those two atoms are 1.01 Å apart.", "largest_force_eV_per_Å": 0.03, "triplet_above_the_closed_shell_at_this_structure_and_k_point_eV": 4.4, "nearest_and_most_shifted_atoms": {"columns": "atom, x, y and z (Å from the defect's middle), Bader charge (e), and initial-state shift (eV; Al 2p, La 3d, N 1s and O 1s) from its own site in the perfect crystal, or for one of the defect's own atoms from its reference", "rows": ["N1 -0.044 -0.429 -0.260 -1.78 +1.27", "H2 0.044 0.429 0.260 +0.31 –", "Al3 -1.361 0.549 -1.329 +2.51 -0.12", "Al4 1.397 -1.046 0.917 +2.51 -0.11", "O5 1.165 0.561 1.970 -1.55 -0.03", "O6 -1.127 2.077 -0.167 -1.55 -0.03", "La7 1.440 2.183 -0.221 +2.13 +0.01", "La8 -1.392 0.553 2.072 +2.13 -0.03", "La9 -1.334 -2.556 -0.177 +2.14 -0.09", "La10 1.363 -0.977 -2.372 +2.14 -0.10", "O11 -1.545 -0.968 -2.449 -1.55 -0.05", "O12 1.590 -2.601 -0.143 -1.55 -0.05", "O13 2.682 -0.097 -0.156 -1.56 -0.07", "O14 0.056 1.227 -2.433 -1.56 -0.08", "O15 0.116 -1.941 2.026 -1.55 -0.07", "O16 -2.780 -0.084 -0.206 -1.56 -0.08", "La17 1.364 -4.106 1.999 +2.15 -0.08", "O18 2.664 4.299 -0.231 -1.55 +0.09"]}, "references": {"N_O(-1)": "One N lies on a 6-fold site of O, with 2 Al at 1.90 Å and 4 La at 2.46 to 2.76 Å."}, "primitive_cell_Å": ["-2.6844 1.5498 4.3704", "-2.6844 -1.5498 -4.3704", "0.0000 -3.0997 4.3704"], "supercell_matrix": [[-1, 1, -1], [-1, 1, 3], [3, 1, -1]], "nearest_image_Å": 13.1}, "run_times": ["r²SCAN relaxation in VASP, with core levels and a triplet's single point, 2 runs (160 to 161 atoms): 1,467 to 1,775 s each on 16 vCPUs (AMD EPYC, Intel Xeon).", "r²SCAN relaxation of the perfect cell in VASP, with core levels (160 atoms): 335 s on 16 vCPUs (Intel Xeon).", "r²SCAN single point in VASP, and its Bader charges in critic2, 3 runs (160 to 161 atoms): 338 to 606 s each on 16 vCPUs (AMD EPYC, Intel Xeon).", "r²SCAN single points without a core hole and with each, in VASP, from a semilocal warm-up, 4 runs (160 to 161 atoms): 584 to 2,576 s each on 16 vCPUs (AMD EPYC, Intel Xeon).", "HSE06 single point without a core hole, in VASP, from a semilocal warm-up, 3 runs (160 to 161 atoms): 1,939 to 2,156 s each on 16 vCPUs (AMD EPYC).", "HSE06 single point with a core hole, in VASP, from a semilocal warm-up, 6 runs (160 to 161 atoms): 1,308 to 2,663 s each on 16 vCPUs (AMD EPYC, Intel Xeon).", "PBEsol single points without a core hole and with each, in VASP, from a semilocal warm-up, 4 runs (160 to 161 atoms): 331 to 561 s each on 16 vCPUs (AMD EPYC).", "PBEsol single point without a core hole, in VASP, from a semilocal warm-up (160 atoms): 353 s on 16 vCPUs (AMD EPYC)."]}